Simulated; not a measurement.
{"material": "GaN with Sc on 33.3% of the cation sites, as a (0001) film at +3% biaxial strain", "wanted": "its permittivity, stiffness and piezoelectric constants", "series": ["GaN with n Sc on cation sites, in a cell of 48 formula units, as a film at +3% strain: the number n changes", "GaN with 16 Sc on cation sites, in a cell of 48 formula units, as a film: the strain changes", "GaN with 16 X on cation sites, in a cell of 48 formula units, as a film at +3% strain: the element X changes"], "method": "Plane-wave PAW DFT in our DFT code, at 0 K, in a neutral periodic cell of 48 formula units, Ga32Sc16N48, with a smooth cutoff centred at 570 eV (510 in HSE06). Structures were searched with the learned potential PET-MAD, and relaxed on the forces of r²SCAN+rVV10. The cations are in one fixed quasi-random arrangement. The film is a bulk cell with no surfaces, whose plane is held at this strain from the same composition's stress-free wurtzite phase (positive is tensile). Its height is free. Values in r²SCAN, PBEsol and LDA are each relaxed again in that functional, on its own lattice. Gaps are between the last filled and the first empty level on four k-points that include Γ, after a search for lower electronic states, and HSE06's are on the r²SCAN+rVV10 structures. Optical permittivities and Born charges are by perturbation theory, on k-points that our DFT code refines. The ions' harmonic response, the stiffness and the Berry phases are by finite differences on a shifted 2×2×2 k-mesh.", "definitions": "Permittivities are relative and at fixed strain, stiffnesses are at fixed field, and piezoelectric constants are the proper ones. All are those of one domain, with no part from moving walls, hopping defects or a change of phase. Axis 3 is c, from a cation to the anion that it bonds along c, and the tensors are averaged about it. d33f = e33/C33 and e31f = e31 − e33·C13/C33 are a clamped film's, kt² = e33²/(e33² + ε₀·ε33·C33), and the sound speed is the longitudinal one at open circuit. Stiffnesses are the slopes of the stress in the strained state, and C13 is that of σ3. The effective polar frequency is that at which one vibration with all the Born charges' strength would give the ions' part of the permittivity. The shifts are means along axis 3, for a field or a strain along it, and linearity is tested only there. Coordinations are Hoppe's effective ones.", "known_errors": ["Mean errors of r²SCAN+rVV10 against measurements at room temperature, with marks that were set beforehand: undoped wurtzites' stiffness, 5% on 15 values (mark 10%); undoped wurtzites' piezoelectric constants, 17% on 6 values (mark 20%); undoped wurtzites' static permittivity, 8% on 5 values (mark 15%); d33 in wurtzite alloys other than AlScN, 57% on 4 values (mark 30%), which misses; their gain in d33, 37% on 6 changes with doping (mark 50%); wurtzites' optical permittivity, 12% on 11 values (mark 10%) and 37% on 5 changes with doping (mark 50%), which misses.", "For GaN alone, the sizes were off by these amounts: static permittivity +0 to +1% (2 values); stiffness −2 to +5% (5 values); optical permittivity +1% (1 value).", "Most alloys' measured values are films' or resonators', and laboratories differ by up to about half, so that error may not all be the method's. Strained films, GaN's piezoelectric constants and hosts other than AlN, GaN and ZnO weren't checked against measurements.", "Against denser k-meshes, in three alloys, the semilocal permittivities, stiffnesses and e33 moved by 0.2% at most, and the shears' e by under 2%.", "In 8 polar cells VASP, along our DFT code's patterns of shifts, differed on average by 12.6% in the ions' part of ε33, 1.2% in e33 and 0.3% in C33.", "In 12 nitride alloys, the standard deviation between two or three quasi-random arrangements was 0 to 8% in e33, 1 to 12% in d33f and 0 to 5% in ε33."], "phases": {"wurtzite": {"static_permittivity_33": {"r²SCAN+rVV10": 15.91, "r²SCAN": 15.78, "PBEsol": 16.96, "LDA": 16.69}, "static_permittivity_11": {"r²SCAN+rVV10": 11.44, "r²SCAN": 11.55, "PBEsol": 12.09, "LDA": 11.72}, "optical_permittivity_33": {"r²SCAN+rVV10": 6.07, "r²SCAN": 6.05, "PBEsol": 6.67, "LDA": 6.54}, "optical_permittivity_11": {"r²SCAN+rVV10": 5.93, "r²SCAN": 5.91, "PBEsol": 6.43, "LDA": 6.34}, "e33_C_per_m2": {"r²SCAN+rVV10": 2.82, "r²SCAN": 2.69, "PBEsol": 2.86, "LDA": 3.03}, "e31_C_per_m2": {"r²SCAN+rVV10": -0.4, "r²SCAN": -0.35, "PBEsol": -0.39, "LDA": -0.46}, "e15_C_per_m2": {"r²SCAN+rVV10": -0.1, "r²SCAN": -0.07, "PBEsol": -0.1, "LDA": -0.13}, "d33f_pm_per_V": {"r²SCAN+rVV10": 16.32, "r²SCAN": 15.41, "PBEsol": 17.86, "LDA": 18.02}, "e31f_C_per_m2": {"r²SCAN+rVV10": -2.26, "r²SCAN": -2.04, "PBEsol": -2.35, "LDA": -2.59}, "thickness_coupling_kt2_percent": {"r²SCAN+rVV10": 24.6, "r²SCAN": 22.9, "PBEsol": 25.4, "LDA": 27.0}, "C33_GPa": {"r²SCAN+rVV10": 173, "r²SCAN": 175, "PBEsol": 160, "LDA": 168}, "C11_GPa": {"r²SCAN+rVV10": 260, "r²SCAN": 257, "PBEsol": 248, "LDA": 265}, "C12_GPa": {"r²SCAN+rVV10": 121, "r²SCAN": 115, "PBEsol": 115, "LDA": 127}, "C13_GPa": {"r²SCAN+rVV10": 114, "r²SCAN": 110, "PBEsol": 109, "LDA": 118}, "C44_GPa": {"r²SCAN+rVV10": 93, "r²SCAN": 92, "PBEsol": 86, "LDA": 91}, "sound_speed_along_c_km_per_s": {"r²SCAN+rVV10": 6.78, "r²SCAN": 6.75, "PBEsol": 6.55, "LDA": 6.68}, "gap_eV": {"r²SCAN+rVV10": 2.46, "r²SCAN": 2.48, "PBEsol": 2.03, "LDA": 2.21, "HSE06": 3.25}, "lattice_constants_A": {"r²SCAN+rVV10": [3.398, 5.01], "r²SCAN": [3.404, 5.035], "PBEsol": [3.398, 5.008], "LDA": [3.368, 4.951]}, "what_explains_them_in_r²SCAN+rVV10": {"c_over_a": 1.474, "mean_u": 0.4025, "least_and_most_buckling_of_a_column_A": [0.34, 0.56], "volume_per_cation_site_A3": 25.05, "density_g_per_cm3": 5.003, "by_element": {"Ga": {"coordination": 4.0, "bond_A": 1.981, "bader_charge_e": 1.63, "born_charge_11_33_e": [2.76, 2.85], "shift_against_N_pm_per_MV_per_cm": 0.34, "shift_against_N_pm_per_percent_of_strain": 1.26}, "Sc": {"coordination": 4.0, "bond_A": 2.107, "bader_charge_e": 1.91, "born_charge_11_33_e": [3.01, 3.46], "shift_against_N_pm_per_MV_per_cm": 0.6, "shift_against_N_pm_per_percent_of_strain": 2.69}, "N": {"coordination": 3.9, "bond_A": 2.014, "bader_charge_e": -1.72, "born_charge_11_33_e": [-2.84, -3.06]}}, "mean_stress_in_the_plane_GPa": 7.9, "effective_polar_frequency_11_33_per_cm": [507, 409], "ions'_part_of_the_permittivity_33": {"linear": 9.84, "between fields of ±1 MV/cm": 9.85}, "with_the_ions_clamped": {"e33_C_per_m2": -0.68, "C33_GPa": 328}, "ions'_part_of_e33_C_per_m2": {"linear": 3.5, "between strains of ±0.5%": 3.5}}}}, "changes": {"from": "GaN with Sc on 33.3% of the cation sites, as a (0001) film at 0% biaxial strain", "the wurtzite phase's static permittivity along c": {"r²SCAN+rVV10": 2.76, "r²SCAN": 2.59, "PBEsol": 3.07, "LDA": 3.16, "methods_agree_on_the_sign": "yes"}, "the wurtzite phase's e33, in C/m²": {"r²SCAN+rVV10": 1.07, "r²SCAN": 1.05, "PBEsol": 1.15, "LDA": 1.2, "methods_agree_on_the_sign": "yes"}, "the wurtzite phase's d33 with its plane clamped, in pm/V": {"r²SCAN+rVV10": 8.83, "r²SCAN": 8.46, "PBEsol": 10.18, "LDA": 10.12, "methods_agree_on_the_sign": "yes"}, "the wurtzite phase's thickness coupling kt², in %": {"r²SCAN+rVV10": 14.5, "r²SCAN": 14.0, "PBEsol": 15.8, "LDA": 16.2, "methods_agree_on_the_sign": "yes"}, "the wurtzite phase's C33, in GPa": {"r²SCAN+rVV10": -61, "r²SCAN": -61, "PBEsol": -62, "LDA": -64, "methods_agree_on_the_sign": "yes"}}, "r²SCAN+rVV10_structure_of_the_wurtzite_phase": {"cell_A": [[10.194, 0.0, 0.0], [0.0, 11.771, 0.0], [0.0, 0.0, 10.02]], "fractional_positions": {"Ga": "0.9993 0.0091 0.0023; 0.1678 0.2435 0.0023; 0.9983 0.1608 0.2543; 0.9939 0.0054 0.5045; 0.1539 0.2552 0.5031; 0.9952 0.1710 0.7537; 0.1656 0.4144 0.7568; 0.9930 0.6693 0.2552; 0.1571 0.9220 0.2556; 0.9922 0.4955 0.5079; 0.9975 0.6695 0.7481; 0.1613 0.9208 0.7513; 0.3333 0.1685 0.2622; 0.5059 0.4072 0.2622; 0.5102 0.2470 0.5070; 0.3408 0.4967 0.0094; 0.5007 0.7473 0.0013; 0.5098 0.9188 0.2563; 0.5120 0.7497 0.5043; 0.5024 0.9119 0.7500; 0.8334 0.2464 0.0046; 0.6684 0.1609 0.2556; 0.6725 0.9976 0.5070; 0.8322 0.2497 0.5032; 0.6746 0.1657 0.7530; 0.8309 0.4144 0.7564; 0.6584 0.4969 0.0025; 0.8358 0.9192 0.2554; 0.6776 0.5018 0.5044; 0.8296 0.7501 0.5062; 0.6724 0.6678 0.7567; 0.8393 0.9218 0.7512", "Sc": "0.1607 0.4116 0.2352; 0.9978 0.4995 0.9828; 0.1620 0.7553 0.9989; 0.1576 0.7531 0.4913; 0.3317 0.0003 0.0034; 0.4997 0.2528 0.9942; 0.3354 0.9973 0.4836; 0.3287 0.1647 0.7328; 0.5044 0.4192 0.7350; 0.3379 0.6714 0.2433; 0.3299 0.4954 0.4840; 0.3336 0.6663 0.7443; 0.6693 0.0000 0.9919; 0.8310 0.4129 0.2421; 0.8351 0.7559 0.9907; 0.6695 0.6677 0.2425", "N": "0.9973 0.0016 0.1974; 0.1656 0.2338 0.1982; 0.9947 0.1674 0.4484; 0.1482 0.4137 0.4433; 0.9993 0.0069 0.6979; 0.1505 0.2564 0.6972; 0.9994 0.1722 0.9480; 0.1786 0.4101 0.9597; 0.9952 0.5118 0.1895; 0.1574 0.7568 0.2137; 0.9845 0.6583 0.4527; 0.1508 0.9261 0.4486; 0.9983 0.4994 0.7106; 0.1579 0.7560 0.7045; 0.9998 0.6687 0.9410; 0.1563 0.9273 0.9472; 0.3356 0.0008 0.2213; 0.5006 0.2445 0.2071; 0.3320 0.1796 0.4634; 0.5157 0.4111 0.4622; 0.3339 0.9874 0.6965; 0.5126 0.2430 0.7039; 0.3270 0.1680 0.9417; 0.4979 0.4244 0.9436; 0.3442 0.4914 0.2152; 0.5040 0.7628 0.1957; 0.3424 0.6741 0.4564; 0.5174 0.9112 0.4507; 0.3210 0.4945 0.6923; 0.5143 0.7500 0.6993; 0.3366 0.6608 0.9630; 0.4982 0.9056 0.9441; 0.6700 0.0000 0.2012; 0.8338 0.2368 0.1987; 0.6698 0.1622 0.4515; 0.8330 0.4132 0.4518; 0.6702 0.9997 0.7043; 0.8329 0.2513 0.6980; 0.6751 0.1710 0.9462; 0.8199 0.4099 0.9540; 0.6550 0.4926 0.1975; 0.8411 0.7596 0.1981; 0.6711 0.6650 0.4508; 0.8348 0.9165 0.4521; 0.6821 0.5083 0.6990; 0.8340 0.7547 0.7048; 0.6610 0.6607 0.9550; 0.8458 0.9272 0.9434"}}, "run_times": ["one phase's search with PET-MAD, and its r²SCAN+rVV10 relaxations in our DFT code (96 atoms): 135 s on 4 vCPUs (AMD EPYC).", "one phase's search with PET-MAD, and its r²SCAN+rVV10 relaxations in our DFT code (96 atoms): 121 s on 8 vCPUs (AMD EPYC).", "one phase's r²SCAN+rVV10 relaxations in our DFT code as a clamped film, with starts and steps from PET-MAD (96 atoms): 162 s on 8 vCPUs (AMD EPYC).", "r²SCAN+rVV10 relaxations and responses to fields and strains, for 1 phase, in our DFT code (96 atoms): 122 s on one H200.", "the phases relaxed again in r²SCAN, in our DFT code, with steps from PET-MAD (96 atoms): 139 s on 8 vCPUs (AMD EPYC).", "r²SCAN relaxations and responses to fields and strains, for 1 phase, in our DFT code (96 atoms): 83 s on one H200.", "the phases relaxed again in PBEsol, in our DFT code, with steps from PET-MAD (96 atoms): 88 s on 8 vCPUs (AMD EPYC).", "PBEsol relaxations and responses to fields and strains, for 1 phase, in our DFT code (96 atoms): 70 s on one H200.", "the phases relaxed again in LDA, in our DFT code, with steps from PET-MAD (96 atoms): 89 s on 8 vCPUs (AMD EPYC).", "LDA relaxations and responses to fields and strains, for 1 phase, in our DFT code (96 atoms): 73 s on one H200.", "HSE06 single points in our DFT code, with a search for lower electronic states (96 atoms): 18 s on one H200."]}